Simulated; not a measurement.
{"material": "amorphous Si₁O₁.₄₅N₀.₃₆ on 4H-SiC", "family": "amorphous insulators on GaN and silicon carbide", "design": {"channel": "4H-SiC", "host": "Si", "guest": null, "share": 0.3, "nitrogen": 0.2}, "what": "one periodic stack of amorphous Si₁O₁.₄₅N₀.₃₆ and 4H-SiC(0001), with two interfaces", "formula": "C120H24N16O66Si159", "method": "Quenched from the melt with the learned potential PET-MAD, and partly relaxed in r²SCAN with the channel's inner planes held. The barriers use this stack's line-up, HSE06 edges for the channel, and dielectric-dependent PBE0 edges for the vibrating glass. The channel is two mirrored halves, whose backs are capped with hydrogen and face each other across a gap.", "check_against_measurements": {"summary": "Barriers for holes were compared with 18 photoemission values from three groups, mostly of simple oxides on GaN. A change of insulator within one group's values was 0.63 eV off, against 1.03 eV for predicting no change, but among the metal oxides alone it was hardly better than predicting no change. Barriers for electrons failed the same check (1.6 eV off, no better than no change), and oxynitrides, the interface's own dipole and the other properties are unchecked.", "properties": {"barrier for holes": {"bar": "missed, with an error in a change of 0.63 eV, where 0.5 was allowed and predicting no change gives 1.03", "least_change_taken_as_resolved": "0.65 eV"}}, "failed": {"barrier for electrons": "an error in a change of 1.63 eV, against a bar of 0.50 and 1.60 for predicting no change"}}, "known_limit": "Against 12 measured cases on GaN and SiC, ten of this method's conduction edges were within about 0.8 eV, as often high as low. MgO's was about 3 eV too low, and that of an oxide of Al and Ti 1.5 eV too high. So a change in the barrier for electrons between insulators was no better than predicting none.", "caveats": ["By our own rule, a cell is partly crystallised if its cations' strongest Bragg peak is over half a perfect crystal's. Glassy ones have 0.15 to 0.4 of it, and some lie between.", "The hybrid's gaps of these glasses can miss those of real films by about 2 eV either way. Silica's is 9.9 eV against a measured 8.9 (Afanas'ev and Stesmans, 2000), and MgO's barriers on GaN are 2.3 eV for holes and 0.1 for electrons, against a measured 1.2 and 2.8 (Supardan and colleagues, 2019)."], "against_photoemission": "This very pair wasn't compared. In the check's SiO₂ on 4H-SiC, the insulator's conduction edge over the channel's valence edge is 0.13 eV above one group's measured value, and the barrier for holes is 0.88 eV above one group's measured value. Nitrogen moves the valence edge, and this design may miss by another amount.", "quench_ps": 13.8, "partly_crystallised": false, "strongest_bragg_peak_of_the_cations": 0.179, "barriers_ev": {"electrons": 3.149, "holes": 1.111}, "r2scan_gap_at_one_k_point_ev": 0.835, "largest_force_left_ev_angstrom": 0.07, "structure_from_learned_potential": {"lattice_angstrom": [[9.228, 5.328, 0.0], [-9.228, 5.328, 0.0], [0.0, 0.0, 44.77]], "sites_fractional": [["Si", 0.9886, 0.4978, 0.6133], ["Si", 0.1678, 0.8313, 0.6106], ["Si", 0.001, 0.0006, 0.6116], ["Si", 0.1532, 0.3303, 0.6146], ["Si", 0.3354, 0.6671, 0.6133], ["Si", 0.326, 0.1716, 0.6099], ["Si", 0.4951, 0.5012, 0.614], ["Si", 0.667, 0.8306, 0.6136], ["Si", 0.4935, 0.0011, 0.6129], ["Si", 0.6563, 0.3336, 0.6121], ["Si", 0.8336, 0.6703, 0.6136], ["Si", 0.8215, 0.1588, 0.6112], ["C", 0.1636, 0.6608, 0.599], ["C", 0.3304, 0.0028, 0.5978], ["C", 0.159, 0.169, 0.5973], ["C", 0.3264, 0.4963, 0.5998], ["C", 0.5006, 0.8357, 0.5992], ["C", 0.4944, 0.3365, 0.5979], ["C", 0.6642, 0.6649, 0.5988], ["C", 0.8311, 0.996, 0.5983], ["C", 0.6591, 0.1672, 0.5982], ["C", 0.8262, 0.5007, 0.5988], ["C", 0.0001, 0.8328, 0.598], ["C", 0.9897, 0.3311, 0.5994], ["Si", 0.1661, 0.6648, 0.5562], ["Si", 0.3332, 0.0005, 0.5556], ["Si", 0.1649, 0.1674, 0.5556], ["Si", 0.3318, 0.4989, 0.5567], ["Si", 0.5006, 0.8339, 0.5564], ["Si", 0.4994, 0.3347, 0.5557], ["Si", 0.6663, 0.6661, 0.5564], ["Si", 0.8327, 0.9986, 0.556], ["Si", 0.6651, 0.1667, 0.5559], ["Si", 0.832, 0.5005, 0.5562], ["Si", 0.9998, 0.833, 0.5558], ["Si", 0.9986, 0.3332, 0.5564], ["C", 0.1667, 0.5, 0.5419], ["C", 0.3333, 0.8333, 0.5419], ["C", 0.1667, 1.0, 0.5419], ["C", 0.3333, 0.3333, 0.5419], ["C", 0.5, 0.6667, 0.5419], ["C", 0.5, 0.1667, 0.5419], ["C", 0.6667, 0.5, 0.5419], ["C", 0.8333, 0.8333, 0.5419], ["C", 0.6667, 1.0, 0.5419], ["C", 0.8333, 0.3333, 0.5419], ["C", 0.0, 0.6667, 0.5419], ["C", 0.0, 0.1667, 0.5419], ["Si", 0.1667, 0.5, 0.4996], ["Si", 0.3333, 0.8333, 0.4996], ["Si", 0.1667, 1.0, 0.4996], ["Si", 0.3333, 0.3333, 0.4996], ["Si", 0.5, 0.6667, 0.4996], ["Si", 0.5, 0.1667, 0.4996], ["Si", 0.6667, 0.5, 0.4996], ["Si", 0.8333, 0.8333, 0.4996], ["Si", 0.6667, 1.0, 0.4996], ["Si", 0.8333, 0.3333, 0.4996], ["Si", 0.0, 0.6667, 0.4996], ["Si", 0.0, 0.1667, 0.4996], ["C", 0.1667, 0.6667, 0.4855], ["C", 0.3333, 0.0, 0.4855], ["C", 0.1667, 0.1667, 0.4855], ["C", 0.3333, 0.5, 0.4855], ["C", 0.5, 0.8333, 0.4855], ["C", 0.5, 0.3333, 0.4855], ["C", 0.6667, 0.6667, 0.4855], ["C", 0.8333, 0.0, 0.4855], ["C", 0.6667, 0.1667, 0.4855], ["C", 0.8333, 0.5, 0.4855], ["C", 0.0, 0.8333, 0.4855], ["C", 0.0, 0.3333, 0.4855], ["Si", 0.1667, 0.6667, 0.4434], ["Si", 0.3333, 0.0, 0.4434], ["Si", 0.1667, 0.1667, 0.4434], ["Si", 0.3333, 0.5, 0.4434], ["Si", 0.5, 0.8333, 0.4434], ["Si", 0.5, 0.3333, 0.4434], ["Si", 0.6667, 0.6667, 0.4434], ["Si", 0.8333, 0.0, 0.4434], ["Si", 0.6667, 0.1667, 0.4434], ["Si", 0.8333, 0.5, 0.4434], ["Si", 0.0, 0.8333, 0.4434], ["Si", 0.0, 0.3333, 0.4434], ["C", 1.0, 0.5, 0.4295], ["C", 0.1667, 0.8333, 0.4295], ["C", 0.0, 0.0, 0.4295], ["C", 0.1667, 0.3333, 0.4295], ["C", 0.3333, 0.6667, 0.4295], ["C", 0.3333, 0.1667, 0.4295], ["C", 0.5, 0.5, 0.4295], ["C", 0.6667, 0.8333, 0.4295], ["C", 0.5, 1.0, 0.4295], ["C", 0.6667, 0.3333, 0.4295], ["C", 0.8333, 0.6667, 0.4295], ["C", 0.8333, 0.1667, 0.4295], ["Si", 1.0, 0.5, 0.3872], ["Si", 0.1667, 0.8333, 0.3872], ["Si", 0.0, 0.0, 0.3872], ["Si", 0.1667, 0.3333, 0.3872], ["Si", 0.3333, 0.6667, 0.3872], ["Si", 0.3333, 0.1667, 0.3872], ["Si", 0.5, 0.5, 0.3872], ["Si", 0.6667, 0.8333, 0.3872], ["Si", 0.5, 1.0, 0.3872], ["Si", 0.6667, 0.3333, 0.3872], ["Si", 0.8333, 0.6667, 0.3872], ["Si", 0.8333, 0.1667, 0.3872], ["C", 0.1667, 0.6667, 0.3731], ["C", 0.3333, 0.0, 0.3731], ["C", 0.1667, 0.1667, 0.3731], ["C", 0.3333, 0.5, 0.3731], ["C", 0.5, 0.8333, 0.3731], ["C", 0.5, 0.3333, 0.3731], ["C", 0.6667, 0.6667, 0.3731], ["C", 0.8333, 0.0, 0.3731], ["C", 0.6667, 0.1667, 0.3731], ["C", 0.8333, 0.5, 0.3731], ["C", 0.0, 0.8333, 0.3731], ["C", 0.0, 0.3333, 0.3731], ["H", 0.1667, 0.6667, 0.3492], ["H", 0.3333, 0.0, 0.3492], ["H", 0.1667, 0.1667, 0.3492], ["H", 0.3333, 0.5, 0.3492], ["H", 0.5, 0.8333, 0.3492], ["H", 0.5, 0.3333, 0.3492], ["H", 0.6667, 0.6667, 0.3492], ["H", 0.8333, 0.0, 0.3492], ["H", 0.6667, 0.1667, 0.3492], ["H", 0.8333, 0.5, 0.3492], ["H", 0.0, 0.8333, 0.3492], ["H", 0.0, 0.3333, 0.3492], ["Si", 0.9968, 0.5004, 0.0001], ["Si", 0.1705, 0.8377, 0.0012], ["Si", 0.0139, 0.0045, 0.9965], ["Si", 0.1719, 0.3412, 0.0005], ["Si", 0.3391, 0.6744, 0.0031], ["Si", 0.337, 0.1712, 0.0012], ["Si", 0.5053, 0.5081, 0.0018], ["Si", 0.6676, 0.8413, 0.9989], ["Si", 0.5002, 0.0059, 0.0032], ["Si", 0.6657, 0.3453, 1.0], ["Si", 0.8336, 0.6711, 0.9997], ["Si", 0.8362, 0.1757, 0.9988], ["C", 0.1676, 0.6681, 0.013], ["C", 0.334, 0.004, 0.016], ["C", 0.1692, 0.1716, 0.0135], ["C", 0.338, 0.5071, 0.0151], ["C", 0.504, 0.8397, 0.0158], ["C", 0.4999, 0.3387, 0.0149], ["C", 0.6703, 0.676, 0.0142], ["C", 0.8404, 0.0061, 0.01], ["C", 0.669, 0.1756, 0.0131], ["C", 0.8345, 0.5058, 0.0145], ["C", 0.0017, 0.8361, 0.0132], ["C", 0.0023, 0.3372, 0.014], ["Si", 0.1664, 0.6666, 0.0564], ["Si", 0.3332, 0.0007, 0.0573], ["Si", 0.1664, 0.167, 0.056], ["Si", 0.3342, 0.5009, 0.057], ["Si", 0.5009, 0.8339, 0.0573], ["Si", 0.4999, 0.334, 0.0568], ["Si", 0.6675, 0.6688, 0.0564], ["Si", 0.8353, 0.001, 0.055], ["Si", 0.6675, 0.169, 0.0561], ["Si", 0.8334, 0.5009, 0.0564], ["Si", 0.9999, 0.834, 0.0559], ["Si", 0.0, 0.3335, 0.0563], ["C", 0.1667, 0.5, 0.0702], ["C", 0.3333, 0.8333, 0.0702], ["C", 0.1667, 1.0, 0.0702], ["C", 0.3333, 0.3333, 0.0702], ["C", 0.5, 0.6667, 0.0702], ["C", 0.5, 0.1667, 0.0702], ["C", 0.6667, 0.5, 0.0702], ["C", 0.8333, 0.8333, 0.0702], ["C", 0.6667, 1.0, 0.0702], ["C", 0.8333, 0.3333, 0.0702], ["C", 0.0, 0.6667, 0.0702], ["C", 0.0, 0.1667, 0.0702], ["Si", 0.1667, 0.5, 0.1125], ["Si", 0.3333, 0.8333, 0.1125], ["Si", 0.1667, 1.0, 0.1125], ["Si", 0.3333, 0.3333, 0.1125], ["Si", 0.5, 0.6667, 0.1125], ["Si", 0.5, 0.1667, 0.1125], ["Si", 0.6667, 0.5, 0.1125], ["Si", 0.8333, 0.8333, 0.1125], ["Si", 0.6667, 1.0, 0.1125], ["Si", 0.8333, 0.3333, 0.1125], ["Si", 0.0, 0.6667, 0.1125], ["Si", 0.0, 0.1667, 0.1125], ["C", 0.1667, 0.6667, 0.1266], ["C", 0.3333, 0.0, 0.1266], ["C", 0.1667, 0.1667, 0.1266], ["C", 0.3333, 0.5, 0.1266], ["C", 0.5, 0.8333, 0.1266], ["C", 0.5, 0.3333, 0.1266], ["C", 0.6667, 0.6667, 0.1266], ["C", 0.8333, 0.0, 0.1266], ["C", 0.6667, 0.1667, 0.1266], ["C", 0.8333, 0.5, 0.1266], ["C", 0.0, 0.8333, 0.1266], ["C", 0.0, 0.3333, 0.1266], ["Si", 0.1667, 0.6667, 0.1687], ["Si", 0.3333, 0.0, 0.1687], ["Si", 0.1667, 0.1667, 0.1687], ["Si", 0.3333, 0.5, 0.1687], ["Si", 0.5, 0.8333, 0.1687], ["Si", 0.5, 0.3333, 0.1687], ["Si", 0.6667, 0.6667, 0.1687], ["Si", 0.8333, 0.0, 0.1687], ["Si", 0.6667, 0.1667, 0.1687], ["Si", 0.8333, 0.5, 0.1687], ["Si", 0.0, 0.8333, 0.1687], ["Si", 0.0, 0.3333, 0.1687], ["C", 1.0, 0.5, 0.1827], ["C", 0.1667, 0.8333, 0.1827], ["C", 0.0, 0.0, 0.1827], ["C", 0.1667, 0.3333, 0.1827], ["C", 0.3333, 0.6667, 0.1827], ["C", 0.3333, 0.1667, 0.1827], ["C", 0.5, 0.5, 0.1827], ["C", 0.6667, 0.8333, 0.1827], ["C", 0.5, 1.0, 0.1827], ["C", 0.6667, 0.3333, 0.1827], ["C", 0.8333, 0.6667, 0.1827], ["C", 0.8333, 0.1667, 0.1827], ["Si", 1.0, 0.5, 0.225], ["Si", 0.1667, 0.8333, 0.225], ["Si", 0.0, 0.0, 0.225], ["Si", 0.1667, 0.3333, 0.225], ["Si", 0.3333, 0.6667, 0.225], ["Si", 0.3333, 0.1667, 0.225], ["Si", 0.5, 0.5, 0.225], ["Si", 0.6667, 0.8333, 0.225], ["Si", 0.5, 1.0, 0.225], ["Si", 0.6667, 0.3333, 0.225], ["Si", 0.8333, 0.6667, 0.225], ["Si", 0.8333, 0.1667, 0.225], ["C", 0.1667, 0.6667, 0.239], ["C", 0.3333, 0.0, 0.239], ["C", 0.1667, 0.1667, 0.239], ["C", 0.3333, 0.5, 0.239], ["C", 0.5, 0.8333, 0.239], ["C", 0.5, 0.3333, 0.239], ["C", 0.6667, 0.6667, 0.239], ["C", 0.8333, 0.0, 0.239], ["C", 0.6667, 0.1667, 0.239], ["C", 0.8333, 0.5, 0.239], ["C", 0.0, 0.8333, 0.239], ["C", 0.0, 0.3333, 0.239], ["H", 0.1667, 0.6667, 0.2629], ["H", 0.3333, 0.0, 0.2629], ["H", 0.1667, 0.1667, 0.2629], ["H", 0.3333, 0.5, 0.2629], ["H", 0.5, 0.8333, 0.2629], ["H", 0.5, 0.3333, 0.2629], ["H", 0.6667, 0.6667, 0.2629], ["H", 0.8333, 0.0, 0.2629], ["H", 0.6667, 0.1667, 0.2629], ["H", 0.8333, 0.5, 0.2629], ["H", 0.0, 0.8333, 0.2629], ["H", 0.0, 0.3333, 0.2629], ["Si", 0.54, 0.2721, 0.7424], ["Si", 0.1337, 0.4657, 0.7421], ["Si", 0.6856, 0.2927, 0.8306], ["O", 0.3357, 0.1512, 0.965], ["O", 0.1614, 0.2134, 0.9115], ["Si", 0.3189, 0.9234, 0.6706], ["O", 0.0415, 0.0319, 0.8716], ["O", 0.8374, 0.1997, 0.9624], ["Si", 0.5089, 0.9769, 0.8318], ["N", 0.0767, 0.8119, 0.8508], ["O", 0.8857, 0.9175, 0.7041], ["O", 0.4003, 0.1736, 0.7624], ["O", 0.5471, 0.6776, 0.8791], ["N", 0.8883, 0.5379, 0.7553], ["Si", 0.7808, 0.4526, 0.8949], ["O", 0.8069, 0.6562, 0.9633], ["O", 0.3714, 0.6795, 0.6496], ["N", 0.6764, 0.8091, 0.6533], ["O", 0.6964, 0.2088, 0.6891], ["O", 0.0403, 0.674, 0.6949], ["O", 0.1679, 0.4495, 0.8109], ["Si", 0.654, 0.6143, 0.8783], ["O", 0.923, 0.9219, 0.8232], ["O", 0.068, 0.7216, 0.7973], ["O", 0.641, 0.8519, 0.9619], ["O", 0.7849, 0.1212, 0.6464], ["O", 0.3094, 0.1874, 0.6455], ["O", 0.1009, 0.8546, 0.7338], ["O", 0.436, 0.005, 0.8675], ["O", 0.8033, 0.6701, 0.7977], ["O", 0.5593, 0.9885, 0.7932], ["Si", 0.6523, 0.0666, 0.6699], ["Si", 0.0925, 0.2932, 0.6878], ["O", 0.9586, 0.4986, 0.6496], ["Si", 0.6393, 0.3199, 0.684], ["O", 0.7758, 0.338, 0.9193], ["Si", 0.3778, 0.652, 0.7349], ["Si", 0.6232, 0.917, 0.7714], ["O", 0.5788, 0.496, 0.8513], ["Si", 0.1615, 0.3492, 0.926], ["O", 0.9798, 0.3516, 0.76], ["Si", 0.3661, 0.5274, 0.951], ["O", 0.2427, 0.0081, 0.6853], ["O", 0.1704, 0.1964, 0.6948], ["O", 0.8147, 0.7505, 0.8711], ["Si", 0.1493, 0.4649, 0.846], ["N", 0.6687, 0.5178, 0.9088], ["Si", 0.4428, 0.3482, 0.8387], ["N", 0.7675, 0.4828, 0.6967], ["N", 0.8168, 0.4083, 0.8044], ["O", 0.9751, 0.4843, 0.9638], ["Si", 0.3203, 0.4746, 0.7954], ["O", 0.1951, 0.8261, 0.6462], ["O", 0.762, 0.0241, 0.7486], ["Si", 0.9094, 0.5852, 0.6727], ["Si", 0.9493, 0.8526, 0.734], ["Si", 0.4618, 0.6841, 0.8484], ["N", 0.8572, 0.6934, 0.6533], ["Si", 0.4986, 0.6632, 0.6672], ["O", 0.3704, 0.6851, 0.9637], ["Si", 0.1564, 0.2015, 0.8748], ["O", 0.3323, 0.8672, 0.8212], ["O", 0.1856, 0.8533, 0.965], ["N", 0.5082, 0.2469, 0.8223], ["O", 0.3211, 0.8422, 0.7008], ["O", 0.3138, 0.4999, 0.9168], ["Si", 0.8068, 0.0302, 0.7143], ["Si", 0.897, 0.3442, 0.9412], ["Si", 0.8366, 0.3641, 0.7672], ["O", 0.7986, 0.7033, 0.7314], ["O", 0.0473, 0.5343, 0.8526], ["Si", 0.7637, 0.5396, 0.7323], ["O", 0.6924, 0.8393, 0.791], ["Si", 0.8388, 0.8373, 0.7937], ["N", 0.2054, 0.3804, 0.9635], ["O", 0.4943, 0.5208, 0.651], ["O", 0.2991, 0.5868, 0.8606], ["Si", 0.8506, 0.8475, 0.6651], ["O", 0.2235, 0.0251, 0.8061], ["N", 0.3044, 0.4961, 0.7582], ["O", 0.5006, 0.2506, 0.7068], ["O", 0.9447, 0.9243, 0.7652], ["O", 0.6664, 0.1356, 0.8368], ["N", 0.1463, 0.4401, 0.7064], ["O", 0.4627, 0.6499, 0.7025], ["O", 0.4904, 0.9861, 0.9671], ["Si", 0.2114, 0.0029, 0.9484], ["O", 0.2175, 0.7512, 0.8919], ["Si", 0.3511, 0.9156, 0.896], ["O", 0.6566, 0.3784, 0.9644], ["Si", 0.1666, 0.753, 0.7195], ["O", 0.0596, 0.0031, 0.9605], ["N", 0.5135, 0.5234, 0.9626], ["Si", 0.9002, 0.5932, 0.7919], ["O", 0.3234, 0.2632, 0.8652], ["O", 0.4634, 0.8783, 0.9161], ["N", 0.4863, 0.002, 0.6526], ["O", 0.7351, 0.3805, 0.8627], ["O", 0.5438, 0.855, 0.8447], ["Si", 0.5008, 0.8605, 0.9492], ["Si", 0.1809, 0.8612, 0.8178], ["O", 0.9384, 0.5982, 0.8955], ["Si", 0.178, 0.0972, 0.6691], ["N", 0.3412, 0.3308, 0.8068], ["Si", 0.3625, 0.1837, 0.797], ["O", 0.9258, 0.1766, 0.6997], ["O", 0.4498, 0.6095, 0.8154], ["O", 0.1221, 0.3177, 0.6507], ["O", 0.6582, 0.961, 0.6954], ["N", 0.2126, 0.6566, 0.7419], ["O", 0.6029, 0.4448, 0.747], ["O", 0.0186, 0.3548, 0.9186], ["N", 0.0068, 0.9955, 0.6508], ["O", 0.679, 0.2502, 0.7519], ["Si", 0.9599, 0.8767, 0.8548], ["O", 0.5055, 0.7959, 0.7498], ["Si", 0.0723, 0.6747, 0.8721], ["Si", 0.6622, 0.52, 0.947], ["O", 0.6309, 0.3351, 0.6482], ["O", 0.277, 0.9964, 0.9162], ["O", 0.1001, 0.3085, 0.8622]]}, "structure_after_r2scan": {"lattice_angstrom": [[9.228, 5.328, 0.0], [-9.228, 5.328, 0.0], [0.0, 0.0, 44.77]], "sites_fractional": [["Si", 0.9903, 0.496, 0.6128], ["Si", 0.1698, 0.8298, 0.6104], ["Si", 0.0028, 0.999, 0.6115], ["Si", 0.1549, 0.3282, 0.6142], ["Si", 0.3366, 0.6653, 0.6131], ["Si", 0.3276, 0.1692, 0.6097], ["Si", 0.4962, 0.499, 0.6134], ["Si", 0.6686, 0.8287, 0.6135], ["Si", 0.4957, 0.9995, 0.6128], ["Si", 0.6581, 0.3316, 0.6119], ["Si", 0.835, 0.6676, 0.6133], ["Si", 0.8235, 0.157, 0.6109], ["C", 0.1648, 0.6594, 0.5987], ["C", 0.3321, 0.0014, 0.5976], ["C", 0.161, 0.1674, 0.5971], ["C", 0.3273, 0.4947, 0.5994], ["C", 0.5017, 0.8341, 0.599], ["C", 0.4959, 0.3344, 0.5978], ["C", 0.6656, 0.6632, 0.5985], ["C", 0.833, 0.9947, 0.598], ["C", 0.6612, 0.1659, 0.598], ["C", 0.8274, 0.4986, 0.5984], ["C", 0.0015, 0.831, 0.5978], ["C", 0.9912, 0.3294, 0.5992], ["Si", 0.1663, 0.6645, 0.5563], ["Si", 0.3335, 0.0004, 0.5556], ["Si", 0.165, 0.167, 0.5556], ["Si", 0.3317, 0.4985, 0.5567], ["Si", 0.5009, 0.8337, 0.5565], ["Si", 0.4995, 0.3344, 0.5558], ["Si", 0.6666, 0.6658, 0.5563], ["Si", 0.8331, 0.9983, 0.5559], ["Si", 0.6653, 0.1666, 0.5559], ["Si", 0.832, 0.5001, 0.5561], ["Si", 0.0001, 0.8328, 0.5559], ["Si", 0.9987, 0.3329, 0.5564], ["C", 0.1667, 0.5, 0.5419], ["C", 0.3333, 0.8333, 0.5419], ["C", 0.1667, 1.0, 0.5419], ["C", 0.3333, 0.3333, 0.5419], ["C", 0.5, 0.6667, 0.5419], ["C", 0.5, 0.1667, 0.5419], ["C", 0.6667, 0.5, 0.5419], ["C", 0.8333, 0.8333, 0.5419], ["C", 0.6667, 1.0, 0.5419], ["C", 0.8333, 0.3333, 0.5419], ["C", 0.0, 0.6667, 0.5419], ["C", 0.0, 0.1667, 0.5419], ["Si", 0.1667, 0.5, 0.4996], ["Si", 0.3333, 0.8333, 0.4996], ["Si", 0.1667, 1.0, 0.4996], ["Si", 0.3333, 0.3333, 0.4996], ["Si", 0.5, 0.6667, 0.4996], ["Si", 0.5, 0.1667, 0.4996], ["Si", 0.6667, 0.5, 0.4996], ["Si", 0.8333, 0.8333, 0.4996], ["Si", 0.6667, 1.0, 0.4996], ["Si", 0.8333, 0.3333, 0.4996], ["Si", 0.0, 0.6667, 0.4996], ["Si", 0.0, 0.1667, 0.4996], ["C", 0.1667, 0.6667, 0.4855], ["C", 0.3333, 0.0, 0.4855], ["C", 0.1667, 0.1667, 0.4855], ["C", 0.3333, 0.5, 0.4855], ["C", 0.5, 0.8333, 0.4855], ["C", 0.5, 0.3333, 0.4855], ["C", 0.6667, 0.6667, 0.4855], ["C", 0.8333, 0.0, 0.4855], ["C", 0.6667, 0.1667, 0.4855], ["C", 0.8333, 0.5, 0.4855], ["C", 0.0, 0.8333, 0.4855], ["C", 0.0, 0.3333, 0.4855], ["Si", 0.1667, 0.6667, 0.4434], ["Si", 0.3333, 0.0, 0.4434], ["Si", 0.1667, 0.1667, 0.4434], ["Si", 0.3333, 0.5, 0.4434], ["Si", 0.5, 0.8333, 0.4434], ["Si", 0.5, 0.3333, 0.4434], ["Si", 0.6667, 0.6667, 0.4434], ["Si", 0.8333, 0.0, 0.4434], ["Si", 0.6667, 0.1667, 0.4434], ["Si", 0.8333, 0.5, 0.4434], ["Si", 0.0, 0.8333, 0.4434], ["Si", 0.0, 0.3333, 0.4434], ["C", 1.0, 0.5, 0.4295], ["C", 0.1667, 0.8333, 0.4295], ["C", 0.0, 0.0, 0.4295], ["C", 0.1667, 0.3333, 0.4295], ["C", 0.3333, 0.6667, 0.4295], ["C", 0.3333, 0.1667, 0.4295], ["C", 0.5, 0.5, 0.4295], ["C", 0.6667, 0.8333, 0.4295], ["C", 0.5, 1.0, 0.4295], ["C", 0.6667, 0.3333, 0.4295], ["C", 0.8333, 0.6667, 0.4295], ["C", 0.8333, 0.1667, 0.4295], ["Si", 1.0, 0.5, 0.3872], ["Si", 0.1667, 0.8333, 0.3872], ["Si", 0.0, 0.0, 0.3872], ["Si", 0.1667, 0.3333, 0.3872], ["Si", 0.3333, 0.6667, 0.3872], ["Si", 0.3333, 0.1667, 0.3872], ["Si", 0.5, 0.5, 0.3872], ["Si", 0.6667, 0.8333, 0.3872], ["Si", 0.5, 1.0, 0.3872], ["Si", 0.6667, 0.3333, 0.3872], ["Si", 0.8333, 0.6667, 0.3872], ["Si", 0.8333, 0.1667, 0.3872], ["C", 0.1667, 0.6667, 0.3731], ["C", 0.3333, 0.0, 0.3731], ["C", 0.1667, 0.1667, 0.3731], ["C", 0.3333, 0.5, 0.3731], ["C", 0.5, 0.8333, 0.3731], ["C", 0.5, 0.3333, 0.3731], ["C", 0.6667, 0.6667, 0.3731], ["C", 0.8333, 0.0, 0.3731], ["C", 0.6667, 0.1667, 0.3731], ["C", 0.8333, 0.5, 0.3731], ["C", 0.0, 0.8333, 0.3731], ["C", 0.0, 0.3333, 0.3731], ["H", 0.1667, 0.6667, 0.3492], ["H", 0.3333, 0.0, 0.3492], ["H", 0.1667, 0.1667, 0.3492], ["H", 0.3333, 0.5, 0.3492], ["H", 0.5, 0.8333, 0.3492], ["H", 0.5, 0.3333, 0.3492], ["H", 0.6667, 0.6667, 0.3492], ["H", 0.8333, 0.0, 0.3492], ["H", 0.6667, 0.1667, 0.3492], ["H", 0.8333, 0.5, 0.3492], ["H", 0.0, 0.8333, 0.3492], ["H", 0.0, 0.3333, 0.3492], ["Si", 0.997, 0.4968, 0.9995], ["Si", 0.1704, 0.8348, 0.0007], ["Si", 0.014, 0.0013, 0.9961], ["Si", 0.1722, 0.3376, 0.0001], ["Si", 0.3388, 0.671, 0.0026], ["Si", 0.3368, 0.1676, 0.0006], ["Si", 0.5063, 0.5051, 0.001], ["Si", 0.668, 0.8383, 0.9988], ["Si", 0.5, 0.0024, 0.0027], ["Si", 0.6662, 0.3416, 0.9996], ["Si", 0.8336, 0.6677, 0.9992], ["Si", 0.8365, 0.1722, 0.9988], ["C", 0.1675, 0.6653, 0.0127], ["C", 0.3345, 0.0014, 0.0158], ["C", 0.1695, 0.1688, 0.0134], ["C", 0.3384, 0.5044, 0.0147], ["C", 0.5036, 0.8365, 0.0156], ["C", 0.5, 0.3356, 0.0145], ["C", 0.6706, 0.6732, 0.0139], ["C", 0.8405, 0.0032, 0.0101], ["C", 0.6688, 0.1722, 0.013], ["C", 0.8352, 0.503, 0.0142], ["C", 0.0014, 0.833, 0.0131], ["C", 0.0029, 0.3345, 0.014], ["Si", 0.1663, 0.6661, 0.0561], ["Si", 0.3332, 0.0004, 0.0569], ["Si", 0.1663, 0.1664, 0.0557], ["Si", 0.3344, 0.5006, 0.0567], ["Si", 0.5007, 0.8334, 0.0571], ["Si", 0.4996, 0.3334, 0.0564], ["Si", 0.6675, 0.6684, 0.0561], ["Si", 0.8355, 0.0005, 0.0548], ["Si", 0.6673, 0.1686, 0.0559], ["Si", 0.8336, 0.5005, 0.0561], ["Si", 0.9996, 0.8334, 0.0556], ["Si", 0.0002, 0.3331, 0.056], ["C", 0.1667, 0.5, 0.0702], ["C", 0.3333, 0.8333, 0.0702], ["C", 0.1667, 1.0, 0.0702], ["C", 0.3333, 0.3333, 0.0702], ["C", 0.5, 0.6667, 0.0702], ["C", 0.5, 0.1667, 0.0702], ["C", 0.6667, 0.5, 0.0702], ["C", 0.8333, 0.8333, 0.0702], ["C", 0.6667, 1.0, 0.0702], ["C", 0.8333, 0.3333, 0.0702], ["C", 0.0, 0.6667, 0.0702], ["C", 0.0, 0.1667, 0.0702], ["Si", 0.1667, 0.5, 0.1125], ["Si", 0.3333, 0.8333, 0.1125], ["Si", 0.1667, 1.0, 0.1125], ["Si", 0.3333, 0.3333, 0.1125], ["Si", 0.5, 0.6667, 0.1125], ["Si", 0.5, 0.1667, 0.1125], ["Si", 0.6667, 0.5, 0.1125], ["Si", 0.8333, 0.8333, 0.1125], ["Si", 0.6667, 1.0, 0.1125], ["Si", 0.8333, 0.3333, 0.1125], ["Si", 0.0, 0.6667, 0.1125], ["Si", 0.0, 0.1667, 0.1125], ["C", 0.1667, 0.6667, 0.1266], ["C", 0.3333, 0.0, 0.1266], ["C", 0.1667, 0.1667, 0.1266], ["C", 0.3333, 0.5, 0.1266], ["C", 0.5, 0.8333, 0.1266], ["C", 0.5, 0.3333, 0.1266], ["C", 0.6667, 0.6667, 0.1266], ["C", 0.8333, 0.0, 0.1266], ["C", 0.6667, 0.1667, 0.1266], ["C", 0.8333, 0.5, 0.1266], ["C", 0.0, 0.8333, 0.1266], ["C", 0.0, 0.3333, 0.1266], ["Si", 0.1667, 0.6667, 0.1687], ["Si", 0.3333, 0.0, 0.1687], ["Si", 0.1667, 0.1667, 0.1687], ["Si", 0.3333, 0.5, 0.1687], ["Si", 0.5, 0.8333, 0.1687], ["Si", 0.5, 0.3333, 0.1687], ["Si", 0.6667, 0.6667, 0.1687], ["Si", 0.8333, 0.0, 0.1687], ["Si", 0.6667, 0.1667, 0.1687], ["Si", 0.8333, 0.5, 0.1687], ["Si", 0.0, 0.8333, 0.1687], ["Si", 0.0, 0.3333, 0.1687], ["C", 1.0, 0.5, 0.1827], ["C", 0.1667, 0.8333, 0.1827], ["C", 0.0, 0.0, 0.1827], ["C", 0.1667, 0.3333, 0.1827], ["C", 0.3333, 0.6667, 0.1827], ["C", 0.3333, 0.1667, 0.1827], ["C", 0.5, 0.5, 0.1827], ["C", 0.6667, 0.8333, 0.1827], ["C", 0.5, 1.0, 0.1827], ["C", 0.6667, 0.3333, 0.1827], ["C", 0.8333, 0.6667, 0.1827], ["C", 0.8333, 0.1667, 0.1827], ["Si", 1.0, 0.5, 0.225], ["Si", 0.1667, 0.8333, 0.225], ["Si", 0.0, 0.0, 0.225], ["Si", 0.1667, 0.3333, 0.225], ["Si", 0.3333, 0.6667, 0.225], ["Si", 0.3333, 0.1667, 0.225], ["Si", 0.5, 0.5, 0.225], ["Si", 0.6667, 0.8333, 0.225], ["Si", 0.5, 1.0, 0.225], ["Si", 0.6667, 0.3333, 0.225], ["Si", 0.8333, 0.6667, 0.225], ["Si", 0.8333, 0.1667, 0.225], ["C", 0.1667, 0.6667, 0.239], ["C", 0.3333, 0.0, 0.239], ["C", 0.1667, 0.1667, 0.239], ["C", 0.3333, 0.5, 0.239], ["C", 0.5, 0.8333, 0.239], ["C", 0.5, 0.3333, 0.239], ["C", 0.6667, 0.6667, 0.239], ["C", 0.8333, 0.0, 0.239], ["C", 0.6667, 0.1667, 0.239], ["C", 0.8333, 0.5, 0.239], ["C", 0.0, 0.8333, 0.239], ["C", 0.0, 0.3333, 0.239], ["H", 0.1667, 0.6667, 0.2629], ["H", 0.3333, 0.0, 0.2629], ["H", 0.1667, 0.1667, 0.2629], ["H", 0.3333, 0.5, 0.2629], ["H", 0.5, 0.8333, 0.2629], ["H", 0.5, 0.3333, 0.2629], ["H", 0.6667, 0.6667, 0.2629], ["H", 0.8333, 0.0, 0.2629], ["H", 0.6667, 0.1667, 0.2629], ["H", 0.8333, 0.5, 0.2629], ["H", 0.0, 0.8333, 0.2629], ["H", 0.0, 0.3333, 0.2629], ["Si", 0.5468, 0.2615, 0.7419], ["Si", 0.1389, 0.4574, 0.7415], ["Si", 0.6928, 0.2802, 0.8303], ["O", 0.335, 0.1458, 0.9644], ["O", 0.1708, 0.206, 0.9114], ["Si", 0.3229, 0.9206, 0.6706], ["O", 0.0514, 0.0203, 0.8718], ["O", 0.8394, 0.1924, 0.9624], ["Si", 0.5169, 0.966, 0.8314], ["N", 0.083, 0.7983, 0.8501], ["O", 0.8891, 0.9092, 0.7041], ["O", 0.4076, 0.1601, 0.7618], ["O", 0.5534, 0.6659, 0.8783], ["N", 0.8942, 0.5272, 0.7549], ["Si", 0.7848, 0.4411, 0.8946], ["O", 0.8077, 0.6512, 0.9628], ["O", 0.375, 0.677, 0.6492], ["N", 0.6793, 0.8045, 0.653], ["O", 0.7066, 0.2079, 0.6883], ["O", 0.048, 0.669, 0.694], ["O", 0.1742, 0.4353, 0.8104], ["Si", 0.6605, 0.6035, 0.8772], ["O", 0.9331, 0.9142, 0.8232], ["O", 0.0775, 0.7083, 0.7966], ["O", 0.6431, 0.8485, 0.9618], ["O", 0.7857, 0.1138, 0.6458], ["O", 0.311, 0.1824, 0.6453], ["O", 0.1054, 0.8456, 0.7334], ["O", 0.4398, 0.9943, 0.867], ["O", 0.8144, 0.662, 0.7975], ["O", 0.5683, 0.9799, 0.793], ["Si", 0.6562, 0.0626, 0.67], ["Si", 0.0944, 0.2873, 0.6873], ["O", 0.9605, 0.4954, 0.6489], ["Si", 0.6455, 0.3158, 0.6836], ["O", 0.7779, 0.3269, 0.9193], ["Si", 0.3848, 0.6448, 0.735], ["Si", 0.6321, 0.9073, 0.7715], ["O", 0.5862, 0.4848, 0.8502], ["Si", 0.1651, 0.3395, 0.9256], ["O", 0.9863, 0.3414, 0.7593], ["Si", 0.367, 0.5219, 0.9504], ["O", 0.2435, 0.0023, 0.6851], ["O", 0.1758, 0.1942, 0.6943], ["O", 0.8218, 0.739, 0.8703], ["Si", 0.1557, 0.4519, 0.8454], ["N", 0.6736, 0.5083, 0.9083], ["Si", 0.4502, 0.336, 0.8378], ["N", 0.7723, 0.4788, 0.6963], ["N", 0.8231, 0.396, 0.8039], ["O", 0.9774, 0.477, 0.9632], ["Si", 0.3265, 0.4616, 0.7946], ["O", 0.2013, 0.8242, 0.6457], ["O", 0.7697, 0.016, 0.7487], ["Si", 0.9141, 0.5823, 0.6725], ["Si", 0.9545, 0.8441, 0.7341], ["Si", 0.468, 0.6721, 0.8475], ["N", 0.8613, 0.6903, 0.653], ["Si", 0.5011, 0.659, 0.6669], ["O", 0.3709, 0.68, 0.9632], ["Si", 0.1648, 0.1905, 0.8746], ["O", 0.3408, 0.8554, 0.8207], ["O", 0.1841, 0.8489, 0.9646], ["N", 0.5152, 0.2336, 0.8217], ["O", 0.3264, 0.8382, 0.7004], ["O", 0.315, 0.4928, 0.9163], ["Si", 0.8108, 0.0224, 0.7142], ["Si", 0.9005, 0.3355, 0.941], ["Si", 0.8432, 0.3536, 0.7667], ["O", 0.8041, 0.6949, 0.7317], ["O", 0.0541, 0.5215, 0.8523], ["Si", 0.7698, 0.5309, 0.7323], ["O", 0.7008, 0.8287, 0.7909], ["Si", 0.8483, 0.8287, 0.7938], ["N", 0.2081, 0.3741, 0.963], ["O", 0.4956, 0.5171, 0.6503], ["O", 0.3056, 0.5745, 0.8598], ["Si", 0.8536, 0.8431, 0.6651], ["O", 0.2304, 0.0113, 0.8053], ["N", 0.3096, 0.4868, 0.7575], ["O", 0.5069, 0.2418, 0.7063], ["O", 0.9525, 0.9165, 0.7652], ["O", 0.6745, 0.1237, 0.8369], ["N", 0.1454, 0.4338, 0.7056], ["O", 0.4645, 0.6416, 0.7021], ["O", 0.4899, 0.98, 0.9666], ["Si", 0.211, 0.9977, 0.9476], ["O", 0.2228, 0.74, 0.8919], ["Si", 0.3538, 0.9063, 0.8954], ["O", 0.6573, 0.3727, 0.964], ["Si", 0.1729, 0.7454, 0.7192], ["O", 0.0596, 0.9995, 0.9602], ["N", 0.5159, 0.5202, 0.9617], ["Si", 0.9082, 0.5818, 0.7917], ["O", 0.3313, 0.2528, 0.8646], ["O", 0.4679, 0.8718, 0.9157], ["N", 0.4903, 0.0007, 0.6525], ["O", 0.7403, 0.369, 0.8624], ["O", 0.5507, 0.8433, 0.8442], ["Si", 0.5037, 0.8566, 0.9489], ["Si", 0.1888, 0.8482, 0.8172], ["O", 0.944, 0.5851, 0.8951], ["Si", 0.1802, 0.0924, 0.6689], ["N", 0.3501, 0.319, 0.8056], ["Si", 0.3698, 0.1703, 0.7964], ["O", 0.9286, 0.1663, 0.6988], ["O", 0.4561, 0.5975, 0.8146], ["O", 0.1225, 0.312, 0.6501], ["O", 0.6619, 0.9568, 0.6954], ["N", 0.2203, 0.6491, 0.7412], ["O", 0.6087, 0.4339, 0.7468], ["O", 0.0193, 0.34, 0.9183], ["N", 0.0091, 0.9914, 0.6506], ["O", 0.6865, 0.24, 0.751], ["Si", 0.9691, 0.8659, 0.8546], ["O", 0.5152, 0.7875, 0.7496], ["Si", 0.0781, 0.6617, 0.8717], ["Si", 0.6646, 0.5139, 0.9464], ["O", 0.6333, 0.3313, 0.6479], ["O", 0.2774, 0.9868, 0.9157], ["O", 0.1071, 0.2961, 0.8619]]}, "definitions": "The barrier for holes is the channel's valence edge less the insulator's, and that for electrons is the insulator's conduction edge less the channel's. By our own rule, the glass's valence edge passes over one filled level for every 20 anions, which in oxides usually puts it 0.2 to 0.7 eV under the highest, and with nitrogen can put it further. Its conduction edge passes over up to as many empty levels that are spread over fewer than ten atoms.", "run_times": ["r²SCAN and HSE06 on the channel's crystal (8 atoms): 8 s on 16 vCPUs (Intel Xeon).", "melt, quench and vibrations of the glass with PET-MAD, 6 runs (121 atoms): 1,526 to 1,768 s each on 4 vCPUs (Intel Xeon).", "r²SCAN relaxation of the glass in the DFT code, 6 runs (121 atoms): 119 to 493 s each on 16 vCPUs (AMD EPYC, Intel Xeon).", "levels of the glass in the DFT code, once with HSE06 and twice with dielectric-dependent PBE0, 6 runs (121 atoms): 172 to 542 s each on 16 vCPUs (AMD EPYC, Intel Xeon).", "melt and quench of the insulator on the channel with PET-MAD, 10 runs (289 atoms): 867 to 2,066 s each on 16 vCPUs (AMD EPYC, Intel Xeon).", "r²SCAN relaxation of the stack in the DFT code, 10 runs (385 atoms): 132 to 628 s each on 16 vCPUs (AMD EPYC, Intel Xeon)."]}